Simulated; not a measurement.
{"material": "amorphous SiO₂/largely crystalline HfO₂ with an oxide layer of 75% W and 25% Ge", "family": "dipole layers between amorphous silica and largely crystalline hafnia", "design": {"dopant": "W", "codopant": "Ge", "share": 25}, "added_cations_1e14_per_cm2": {"Ge": 1.81, "W": 5.44}, "method": "Learned potentials made this structure. NEP89 quenched the two films, and PET-MAD relaxed them, and then, with every mass set to 25 u, melted the middle of the stack at 5000 K, held it at 3200 K for 4.5 ps, cooled it to 1400 K in 9 ps and then to 100 K, and relaxed it. r²SCAN at 500 eV (PAW, Γ point, dipole correction) then relaxed it for up to 12 steps, towards 0.12 eV/Å. Atoms tagged 0 stayed where the potentials put them, and those tagged 2 moved as one body. The undoped stacks' and crystalline oxides' values were calculated beforehand in the DFT code, with the same PAW files. A threshold shift is the vacuum step of a blank, which is the same stack with a layer of HfO₂, less this stack's.", "check_against_measurements": "This method missed its check: for six elements, differences between mean shifts were 0.32 V off, where 0.25 was allowed and predicting no change gives 0.44. That supports a large change's direction, and not its size. The other quantities are unchecked. No measured shift was compared for Ge. No measured shift was compared for W.", "limits": "There is no silicon channel, gate metal or fixed charge, and the layer was put at the interface by hand. The potentials have no explicit long-range electrostatics. PET-MAD's energies favour large dipoles more than r²SCAN's do, so it probably exaggerates differences between layers. The slab's free faces can set its gap. The melt's height is fixed by an assumed volume for each oxide, which the added thickness mostly repeats.", "note": "This is one small glass. Its step scatters from glass to glass by 0.6 to 1.2 V, depending on the layer, so only the mean of many is a prediction. A state's shares are as the DFT code divides it among the atoms, and another division would give other shares.", "zero_of_the_shifts": "The blank only adds HfO₂ to HfO₂, which should shift nothing, yet its vacuum step lies 0.26 ± 0.05 V from that of the stack with no layer, for an unknown cause. So the zero of these shifts is unsure by about that much, and those from the blank were mostly more negative than the measured ones.", "threshold_shift_of_all_cells_V": {"mean": -0.291, "standard_error": 0.09, "cells": 120, "mean_from_the_stack_with_no_layer": -0.028}, "r2SCAN": {"vacuum_step_hafnia_less_silica_eV": 0.13, "slab_gap_eV": 1.954, "highest_filled_state_shares": {"O": 0.96, "Si": 0.0, "Hf": 0.04, "Ge": 0.0, "W": 0.0}, "lowest_empty_state_shares": {"O": 0.36, "Si": 0.02, "Hf": 0.0, "Ge": 0.02, "W": 0.61}, "threshold_shift_V": -1.499, "largest_force_left_eV_per_angstrom": 2.059, "dopants": {"Ge": {"effective_coordination_number": 3.92, "oxygen_bond_angstrom": 1.735, "share_of_its_oxygens_on_Si": 0.62, "share_of_its_oxygens_on_Hf": 0.25}, "W": {"effective_coordination_number": 4.31, "oxygen_bond_angstrom": 1.826, "share_of_its_oxygens_on_Si": 0.28, "share_of_its_oxygens_on_Hf": 0.36}}, "Si_O_Si_bridges": 42, "oxygens_on_one_Si": 13, "O_O_bonds": 0}, "structure_from_the_learned_potentials": {"cell_angstrom": [10.5, 10.5, 30.0], "elements": "O O Si O O O O Si Si O O Si O O O Si O O Si Si Si O O Si O O O Si O O Si Si O O O O O Si Si O O O Si Si O O Si O O Si O O O O O O O O O Si O Si Si O O O O Si Si O O Si Hf O O O Hf Hf O O O Hf O Hf O Hf Hf O O Hf Hf O O O O Hf O O O O Hf Hf O Hf Hf O O O O O O O O O Hf Hf Hf Hf O O O O O Hf O O Hf O O O O Hf O O O Hf Hf O O O Hf O O O O O O O O O Ge O O W O O W O O O O W O W Ge O O O W O W O O O", "tags": "100010111010110001101101111100110011101101010001000101011110010100001000112212121111212222222122211212122112112211121222122111111112122211221221111111111111111111111111111111", "positions_angstrom": [[9.997, 4.401, 12.106], [0.514, 7.755, 7.852], [7.578, 5.099, 5.891], [5.448, 2.96, 7.245], [9.171, 10.376, 12.699], [6.96, 9.418, 5.674], [5.542, 7.361, 19.141], [9.664, 3.019, 12.94], [2.903, 0.375, 9.366], [1.35, 4.02, 5.306], [0.56, 2.194, 16.985], [0.034, 3.964, 6.291], [1.536, 0.953, 10.086], [5.089, 0.631, 12.915], [3.249, 5.728, 5.537], [6.077, 6.374, 8.145], [7.47, 6.648, 5.317], [10.146, 5.921, 9.814], [1.512, 1.954, 11.358], [3.808, 7.034, 6.301], [7.472, 2.927, 11.0], [10.492, 6.049, 14.171], [5.039, 7.69, 5.472], [8.596, 9.267, 11.649], [1.058, 10.059, 14.184], [2.844, 1.595, 12.189], [7.315, 1.628, 10.092], [5.239, 4.915, 10.688], [6.71, 7.757, 7.578], [0.316, 5.029, 7.482], [7.929, 0.494, 9.121], [3.776, 0.24, 12.063], [4.504, 6.445, 7.675], [2.979, 3.756, 7.378], [6.14, 3.733, 11.35], [3.942, 10.354, 10.506], [0.265, 1.955, 12.364], [4.164, 3.02, 8.202], [9.218, 5.096, 10.855], [8.191, 2.589, 12.413], [4.05, 3.232, 5.054], [3.062, 9.428, 12.705], [5.555, 2.891, 5.639], [9.949, 10.103, 14.13], [9.461, 0.794, 8.485], [3.743, 1.508, 8.61], [9.966, 0.881, 6.955], [8.313, 9.755, 10.137], [0.534, 10.145, 6.643], [2.902, 4.169, 5.786], [2.411, 9.718, 8.382], [6.056, 6.017, 9.716], [6.595, 4.036, 5.126], [3.704, 4.881, 11.49], [0.008, 2.388, 6.679], [8.285, 6.14, 11.671], [8.405, 3.946, 10.102], [6.168, 9.51, 17.757], [5.385, 6.13, 12.029], [0.559, 6.25, 8.493], [9.084, 4.483, 5.725], [5.044, 0.66, 14.56], [1.488, 8.949, 7.296], [4.502, 3.996, 9.445], [8.576, 0.774, 6.145], [6.12, 1.372, 5.464], [6.996, 5.216, 7.426], [7.029, 0.372, 6.4], [2.574, 9.453, 14.255], [2.605, 8.134, 6.41], [6.599, 0.377, 8.024], [6.583, 7.89, 5.953], [1.238, 2.11, 18.895], [8.232, 5.645, 21.331], [6.471, 5.575, 24.938], [1.552, 0.327, 23.132], [4.108, 3.696, 20.78], [2.663, 9.074, 23.414], [6.946, 5.631, 17.692], [9.328, 3.825, 22.934], [5.87, 1.517, 17.666], [1.596, 5.493, 19.554], [3.111, 2.183, 17.388], [9.455, 3.911, 20.732], [4.028, 2.077, 24.902], [1.626, 9.201, 19.605], [0.076, 0.323, 24.519], [4.082, 0.327, 22.938], [9.277, 2.076, 24.893], [2.666, 2.076, 23.423], [7.912, 5.574, 23.41], [9.275, 5.579, 24.889], [6.472, 9.07, 24.938], [2.952, 2.088, 21.412], [1.219, 2.075, 24.946], [5.327, 0.321, 24.523], [4.079, 3.824, 22.939], [0.096, 2.056, 20.648], [7.919, 0.344, 19.213], [6.798, 3.822, 23.131], [4.246, 7.324, 20.795], [5.326, 7.321, 24.516], [2.873, 9.116, 21.292], [5.326, 3.822, 24.524], [7.914, 2.073, 23.416], [0.22, 5.646, 21.003], [5.148, 5.424, 20.215], [1.549, 3.824, 23.133], [2.703, 3.744, 19.388], [5.321, 9.246, 20.752], [9.326, 7.323, 22.927], [6.799, 0.323, 23.129], [8.365, 7.592, 19.077], [0.288, 7.347, 19.042], [7.022, 2.229, 19.406], [0.074, 3.824, 24.522], [6.855, 8.93, 19.465], [2.662, 5.576, 23.416], [1.218, 5.577, 24.94], [9.33, 0.328, 22.931], [0.143, 9.06, 21.005], [4.077, 7.322, 22.932], [6.471, 2.071, 24.942], [4.063, 0.408, 20.881], [8.114, 2.023, 21.241], [8.099, 3.786, 19.33], [9.478, 0.308, 20.703], [2.935, 5.503, 21.31], [2.762, 7.294, 19.534], [4.572, 4.561, 16.673], [0.241, 0.147, 19.014], [0.074, 7.324, 24.514], [8.108, 9.053, 21.248], [1.545, 7.325, 23.122], [4.029, 9.072, 24.889], [7.912, 9.073, 23.408], [7.401, 0.143, 16.791], [5.346, 3.651, 18.692], [6.796, 7.324, 23.121], [1.22, 9.071, 24.938], [9.442, 7.274, 20.836], [9.278, 9.075, 24.884], [4.027, 5.577, 24.894], [8.178, 2.098, 16.926], [9.749, 3.166, 14.532], [4.375, 6.92, 17.02], [5.385, 1.972, 20.609], [2.664, 8.977, 17.688], [2.705, 0.48, 19.434], [9.157, 6.236, 16.643], [6.805, 6.909, 12.378], [0.664, 8.014, 16.566], [9.476, 8.559, 14.496], [2.117, 5.198, 10.802], [2.681, 7.972, 14.925], [1.448, 6.228, 11.965], [2.649, 7.481, 16.76], [7.161, 8.607, 12.137], [2.07, 6.088, 9.179], [4.927, 2.179, 15.194], [9.761, 8.098, 11.916], [5.368, 5.646, 18.228], [0.268, 3.993, 19.081], [4.67, 2.756, 16.966], [9.657, 2.192, 16.034], [8.687, 9.088, 16.932], [6.393, 0.015, 15.089], [7.596, 6.607, 13.979], [9.634, 7.639, 17.474], [1.967, 5.954, 17.417], [9.34, 7.066, 13.491], [3.633, 10.436, 15.002], [1.514, 3.461, 10.674], [9.34, 0.576, 15.237]]}, "structure_after_r2SCAN": {"cell_angstrom": [10.5, 10.5, 30.0], "elements": "O O Si O O O O Si Si O O Si O O O Si O O Si Si Si O O Si O O O Si O O Si Si O O O O O Si Si O O O Si Si O O Si O O Si O O O O O O O O O Si O Si Si O O O O Si Si O O Si Hf O O O Hf Hf O O O Hf O Hf O Hf Hf O O Hf Hf O O O O Hf O O O O Hf Hf O Hf Hf O O O O O O O O O Hf Hf Hf Hf O O O O O Hf O O Hf O O O O Hf O O O Hf Hf O O O Hf O O O O O O O O O Ge O O W O O W O O O O W O W Ge O O O W O W O O O", "tags": "100010111010110001101101111100110011101101010001000101011110010100001000112212121111212222222122211212122112112211121222122111111112122211221221111111111111111111111111111111", "positions_angstrom": [[9.815, 4.774, 12.128], [0.514, 7.755, 7.852], [7.578, 5.099, 5.891], [5.448, 2.96, 7.245], [9.228, 10.444, 12.484], [6.96, 9.418, 5.674], [5.29, 7.88, 19.302], [9.642, 3.357, 12.947], [2.858, 0.404, 9.375], [1.35, 4.02, 5.306], [0.327, 2.688, 17.03], [0.034, 3.964, 6.291], [1.479, 0.992, 10.079], [5.057, 0.922, 12.844], [3.249, 5.728, 5.537], [6.077, 6.374, 8.145], [7.47, 6.648, 5.317], [10.16, 5.984, 9.762], [1.446, 2.036, 11.338], [3.808, 7.034, 6.301], [7.576, 2.917, 10.957], [10.893, 6.438, 14.361], [5.039, 7.69, 5.472], [8.567, 9.197, 11.686], [1.038, 10.34, 14.002], [2.786, 1.676, 12.142], [7.441, 1.524, 10.178], [5.265, 4.904, 10.745], [6.71, 7.757, 7.578], [0.316, 5.029, 7.482], [7.963, 0.406, 9.151], [3.776, 0.367, 12.058], [4.504, 6.445, 7.675], [2.979, 3.756, 7.378], [6.176, 3.631, 11.153], [3.877, 10.378, 10.524], [0.272, 2.277, 12.424], [4.164, 3.02, 8.202], [9.123, 5.236, 10.733], [8.241, 2.741, 12.414], [4.05, 3.232, 5.054], [3.16, 9.582, 12.827], [5.555, 2.891, 5.639], [9.932, 10.454, 13.987], [9.461, 0.794, 8.485], [3.743, 1.508, 8.61], [9.966, 0.881, 6.955], [8.332, 9.609, 10.116], [0.534, 10.145, 6.643], [2.902, 4.169, 5.786], [2.411, 9.718, 8.382], [5.898, 6.01, 9.686], [6.595, 4.036, 5.126], [3.769, 4.88, 11.586], [0.008, 2.388, 6.679], [8.052, 6.346, 10.969], [8.549, 3.884, 10.053], [5.803, 10.082, 17.739], [5.564, 5.988, 12.111], [0.559, 6.25, 8.493], [9.084, 4.483, 5.725], [4.916, 1.158, 14.47], [1.488, 8.949, 7.296], [4.332, 4.017, 9.478], [8.576, 0.774, 6.145], [6.12, 1.372, 5.464], [6.996, 5.216, 7.426], [7.029, 0.372, 6.4], [2.537, 9.829, 14.305], [2.605, 8.134, 6.41], [6.599, 0.377, 8.024], [6.583, 7.89, 5.953], [0.787, 2.732, 18.985], [7.754, 6.276, 21.28], [5.97, 6.194, 24.922], [1.052, 0.946, 23.116], [3.595, 4.293, 20.789], [2.162, 9.692, 23.398], [6.727, 6.258, 17.832], [8.828, 4.444, 22.918], [5.665, 2.198, 17.597], [1.14, 6.081, 19.518], [2.945, 2.946, 17.156], [8.975, 4.547, 20.726], [3.528, 2.696, 24.887], [1.16, 9.863, 19.555], [-0.424, 0.942, 24.504], [3.582, 0.946, 22.922], [8.777, 2.695, 24.878], [2.165, 2.695, 23.407], [7.412, 6.193, 23.395], [8.775, 6.198, 24.874], [5.972, 9.688, 24.923], [2.42, 2.704, 21.39], [0.719, 2.694, 24.931], [4.827, 0.94, 24.508], [3.579, 4.442, 22.923], [-0.405, 2.679, 20.682], [7.481, 0.978, 19.227], [6.298, 4.441, 23.116], [3.812, 7.914, 20.764], [4.826, 7.94, 24.501], [2.391, 9.681, 21.224], [4.826, 4.442, 24.508], [7.414, 2.692, 23.4], [-0.237, 6.259, 20.99], [4.709, 5.959, 20.236], [1.049, 4.444, 23.117], [2.251, 4.322, 19.35], [4.829, 9.895, 20.678], [8.826, 7.942, 22.911], [6.298, 0.942, 23.113], [8.023, 8.286, 18.98], [-0.11, 7.943, 19.057], [6.538, 2.826, 19.477], [-0.426, 4.443, 24.506], [6.423, 9.55, 19.478], [2.162, 6.195, 23.401], [0.718, 6.196, 24.925], [8.83, 0.947, 22.916], [-0.318, 9.669, 20.992], [3.576, 7.941, 22.917], [5.971, 2.69, 24.927], [3.571, 1.018, 20.882], [7.61, 2.631, 21.265], [7.654, 4.336, 19.3], [9.004, 0.914, 20.726], [2.455, 6.17, 21.256], [2.47, 7.858, 19.309], [4.537, 5.23, 16.534], [-0.228, 0.764, 19.049], [-0.426, 7.943, 24.498], [7.638, 9.663, 21.232], [1.045, 7.944, 23.106], [3.529, 9.691, 24.873], [7.412, 9.692, 23.393], [7.064, 0.768, 16.84], [4.966, 4.246, 18.632], [6.296, 7.942, 23.106], [0.72, 9.69, 24.923], [9.008, 7.879, 20.829], [8.778, 9.694, 24.868], [3.527, 6.196, 24.878], [8.046, 2.566, 16.686], [9.731, 3.697, 14.509], [4.138, 7.503, 17.199], [4.858, 2.594, 20.613], [2.358, 9.7, 17.76], [2.235, 1.146, 19.419], [8.803, 7.096, 16.227], [7.008, 6.845, 12.228], [0.376, 8.673, 16.774], [9.375, 9.034, 14.618], [2.272, 5.148, 10.672], [2.537, 8.49, 15.231], [1.504, 6.125, 11.801], [2.409, 8.067, 17.058], [7.124, 8.616, 12.216], [2.107, 6.093, 9.084], [4.814, 2.714, 15.022], [9.624, 7.962, 12.249], [5.122, 6.19, 18.3], [-0.202, 4.606, 19.083], [4.517, 3.425, 16.751], [9.559, 2.608, 15.897], [8.537, 9.864, 16.97], [6.22, 0.507, 15.103], [7.851, 6.339, 13.738], [9.273, 8.304, 17.441], [1.578, 6.508, 17.428], [9.472, 7.305, 14.036], [3.482, 10.996, 14.937], [1.505, 3.506, 10.574], [9.419, 1.132, 14.903]]}, "run_times": ["melt and quench of 2 cells with the learned potential PET-MAD, 64 runs (174 atoms): 2,269 to 6,109 s each on 4 vCPUs (AMD EPYC, Intel Xeon).", "r²SCAN relaxation, 127 runs (174 atoms): 127 to 1,361 s each on 16 vCPUs (AMD EPYC, Intel Xeon).", "HSE06 single point, 4 runs (174 atoms): 421 to 807 s each on 16 vCPUs (AMD EPYC, Intel Xeon)."]}